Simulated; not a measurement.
{"formula": "LaWO4Br", "space_group": "C2/m", "property": "refractive index and optical absorption", "method": {"name": "r²SCAN by independent particles, moved to HSE06's gap, without excitons, local fields, phonons or spin–orbit coupling", "program": "dft", "known_error": "In our tests on 54 crystals with direct gaps over 1.2 eV, it missed the refractive index measured below the gap by 3% on average, while Abbe numbers were about a quarter too high, and absorption near the edge was often only half the measured."}, "notes": ["If p, d or f levels of W form a band edge, spin–orbit coupling mixes them, which can brighten a weak or forbidden transition, though not one that parity forbids. r²SCAN misplaces the f levels of La, so the transitions from or to them are unreliable.", "The onsets share the error of HSE06's gap. In our tests on 25 oxides of early transition metals to which it gave 2 to 4 eV, HSE06 missed the measured gap, mostly an edge of absorption, by 0.4 eV on average, and was usually too wide.", "Coordinates of k are in the reciprocal axes of the conventional cell.", "The remaining notes are on the crystal's structure and ground state.", "In a wide-gap oxide of Ti, V, Nb, Ta, Mo or W, the gap in r²SCAN is typically 0 to 15% below the measured edge of absorption, by our tests."], "caution": "Some of these results are doubtful; see the notes after them.", "structure": {"cell": {"a": 10.859, "b": 7.574, "c": 7.165, "beta": 106.24}, "sites": [["La", "4i", 0.2314, 0, 0.1297], ["W", "4i", 0.3656, 0, 0.739], ["O", "4i", 0.3002, 0, 0.4842], ["O", "4i", 0.4653, 0, 0.2027], ["O", "8j", 0.1904, 0.3168, 0.1489], ["Br", "4i", 0.0168, 0, 0.7534]], "relaxed_in": "r²SCAN", "starting_structure": "a calculated one from the Alexandria database"}, "values": {"refractive_index_at_long_wavelengths": 1.91, "electronic_permittivity": 3.63, "refractive_index_at_589_nm": 1.95, "refractive_index_at_589_nm_by_polarisation": {"along b": 1.86, "at 3° from c": 1.97, "nearly perpendicular to the bc plane": 2.0}, "birefringence_at_long_wavelengths": 0.123, "birefringence_at_589_nm": 0.136, "abbe_number": 31, "onset_of_direct_absorption_at_1_per_μm_eV": 4.58, "onset_above_band_gap_eV": 0.83, "onset_of_direct_absorption_at_10_per_μm_eV": 5.13, "direct_absorption_at_589_nm_per_μm": 0, "efficiency_of_an_ideal_solar_cell_0.5_μm_thick_by_direct_absorption_percent": 0.0}, "ground_state": {"method": "r²SCAN", "program": "dft", "energy_above_hull_meV_per_atom": 0, "magnetic_order": "none"}, "notes_on_the_results": {"notes": ["Every transition is moved up by 0.85 eV, which makes the least direct gap 4.06 eV, as in HSE06. The band gap in HSE06 is 3.75 eV, and without phonons nothing is absorbed between the two.", "The transition across r²SCAN's least direct gap, at a point near k = (0, 0.25, 0), is weak: its Kane energy 2|p|²/m is 0.01 eV, as a mean over polarisations. The first transition at that point whose mean Kane energy is 1 eV or more lies 2.16 eV higher.", "Direct absorption that is under 1 per μm, but can still matter in a thick piece, begins at the least direct gap of 4.06 eV.", "The polarisations' onsets lie close together: their spread, from where one reaches 1 per μm to where all do, is 0.07 eV.", "Up to 11 eV, the mean ε₂, smoothed by 0.1 eV, has peaks of 5.3 at 6.6 eV, 4.5 at 8.4 eV and 4.6 at 9.3 eV.", "Spin–orbit coupling, which is left out, narrows the least direct gap by 0.06 eV, and may move the onsets by as much."]}, "run_times": {"this_property": ["HSE06 single point with band energies (14 atoms, 3×3×3 k-mesh, bands at 6 k-points): 24 s on 16 vCPUs (Intel Xeon).", "r²SCAN single point with independent-particle optics (14 atoms, 60 k-points, 30-point k-mesh for the optics, 145 bands, k·p interpolation between the k-points): 82 s on 4 vCPUs (Intel Xeon).", "r²SCAN single point with independent-particle optics (14 atoms, 60 k-points, 1 k-point for the optics, 60 empty bands): 32 s on 4 vCPUs (Intel Xeon).", "Together these used 14 vCPU-minutes."]}}